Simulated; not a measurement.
{"formula": "Mg3Ge6Sb8", "space_group": "P4_332", "property": "relaxed structure and formation energy", "method": {"name": "r²SCAN+rVV10", "program": "dft"}, "notes": ["A learned potential took the relaxation's first steps, and DFT finished it. No distortion of lower symmetry was looked for, except any that an order of spins or orbitals brings, so the crystal may be unstable against one.", "The values with spin–orbit coupling rest on a further run, with no atom moved. All the others leave it out.", "The hull is built from a list of measured and predicted phases of these elements, in the same method. Most of those were relaxed by a learned potential and then loosely by DFT, which in a few left the potential's cell as it was.", "A label such as Mg1 counts that element's sites, in the structure's order.", "The formation energy is relative to hcp Mg, diamond Ge and rhombohedral Sb.", "Our list of phases has no other structure of this formula, so none was compared.", "Without spin–orbit coupling, a narrow gap in r²SCAN+rVV10 of a compound of Sb, Te, Hg or Tl can be too wide as well as too narrow.", "With spin–orbit coupling a gap in r²SCAN+rVV10 is usually too narrow, so it needn't be nearer the real one than the gap without."], "caution": "Some of these results are doubtful; see the notes after them.", "values": {"formation_energy_eV_per_atom": -0.088, "energy_above_hull_meV_per_atom": 56, "cohesive_energy_eV_per_atom": 3.16, "band_gap_eV": 0.99, "gap_is_direct": true, "least_direct_gap_eV": 0.99, "density_g_per_cm3": 4.89, "volume_Å3_per_atom": 29.64, "magnetic_order": "none", "formation_energy_with_spin_orbit_eV_per_atom": -0.088, "band_gap_with_spin_orbit_eV": 0.76, "least_direct_gap_with_spin_orbit_eV": 0.76, "dimensions_of_bonding": 3, "is_polar": false, "nearest_neighbours_Å": {"Ge–Ge": 2.44, "Ge–Sb": 2.62, "Mg–Sb": 2.8}, "neighbours": {"Mg1": "6 Sb at 3.02 Å [octahedron, angles 82 to 93°]", "Mg2": "4 Sb (3 at 2.80 and 1 at 2.91 Å) [tetrahedron]", "Ge": "1 Ge at 2.44 Å and 3 Sb (2 at 2.62 and 1 at 2.69 Å)", "Sb1": "3 Ge at 2.69 Å and 1 Mg at 2.91 Å", "Sb2": "2 Ge at 2.62 Å and 2 Mg at 2.80 and 3.02 Å"}, "shortest_distances_of_other_pairs_Å": {"Sb–Sb": 3.96}, "lowest_mixture_of_other_formulas": [{"formula": "Ge", "share_of_atoms": 0.353}, {"formula": "Sb", "share_of_atoms": 0.353}, {"formula": "Mg3Sb2", "space_group": "Ia-3", "share_of_atoms": 0.294, "formation_energy_eV_per_atom": -0.492, "structure_is_from": "the Materials Project"}], "energy_above_that_mixture_meV_per_atom": 56}, "structure": {"cell": {"a": 12.631}, "sites": [["Mg", "4a", 0.125, 0.125, 0.125], ["Mg", "8c", 0.4909, 0.4909, 0.4909], ["Ge", "24e", 0.0518, 0.3215, 0.4153], ["Sb", "8c", 0.3581, 0.3581, 0.3581], ["Sb", "24e", 0.1081, 0.1288, 0.3633]], "relaxed_in": "r²SCAN+rVV10", "before_relaxation": {"source": "a calculated one from the Open Quantum Materials Database", "space_group": "P4_332", "cell": {"a": 12.777}, "sites": [["Mg", "4a", 0.125, 0.125, 0.125], ["Mg", "8c", 0.4885, 0.4885, 0.4885], ["Ge", "24e", 0.0487, 0.3223, 0.4135], ["Sb", "8c", 0.356, 0.356, 0.356], ["Sb", "24e", 0.1039, 0.1284, 0.3621]]}}, "notes_on_the_results": {"notes": ["The Mg₃Sb₂ in the mixture lies 7 meV per atom below its usual form, which is in space group P-3m1 (COD 1539534).", "No moments survive from a start with parallel spins.", "The band gap is direct, at a point near k = (0.47, 0.47, 0.46). Here k is in the reciprocal axes of the conventional cell.", "Its band edges weren't searched for again with spin–orbit coupling, so its gap with that may be too wide."], "on_the_method": {"known_error": "On compounds with a large volume per atom in our tests, it missed measured formation enthalpies by 0.06 eV per atom and volumes by 1.7% on average. Its competing phases and elements may have used any of our builds. Put on one zero, their energies agreed within 0.13 meV per atom in nine of ten, but about one magnetic run in fifty ended in another state."}}, "run_times": {"relaxation_and_ground_state": ["The learned potential PET-MAD, first guess at the structure, which DFT may not use (68 atoms): 14 s on 4 vCPUs (Intel Xeon).", "r²SCAN+rVV10 single point, 2 runs (68 atoms): 58 s (3×3×3 k-mesh) and 69 s (2×2×2 k-mesh, spin-polarised) on 16 vCPUs (Intel Xeon).", "r²SCAN+rVV10 single point (68 atoms, 4 k-points): 70 s on 4 vCPUs (Intel Xeon).", "r²SCAN+rVV10 relaxation (68 atoms, 3×3×3 k-mesh, 5 steps): 63 s on 16 vCPUs (AMD EPYC).", "r²SCAN+rVV10 single point with band energies, 4 runs (68 atoms, 2×2×2 k-mesh): from 33 s (bands at 7 k-points) to 55 s (bands at 11 k-points) on 16 vCPUs (AMD EPYC), summing to 3.1 min.", "r²SCAN+rVV10+SOC single point with band energies (68 atoms, 4 k-points, bands at 7 k-points): 3.8 min on 16 vCPUs (Intel Xeon).", "Together these used 2.8 vCPU-hours."]}}